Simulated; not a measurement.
{"property": "capture of carriers at a defect's level", "host": "wurtzite GaN", "formula": "GaN", "space_group": "P6_3mc", "defect": "Fe on a site of Ga next to In on a site of Ga", "symbol": "Fe_Ga–In_Ga", "level": "(+1/0)", "series": ["Capture at the levels of Fe_Ga–In_Ga in wurtzite GaN", "Capture at the (+1/0) level of Fe_Ga in wurtzite GaN, alone and with a neighbouring defect", "Capture at the (+1/0) level of In_Ga in wurtzite GaN, alone and with a neighbouring defect"], "method": "Every value is calculated by DFT, and not measured, in our plane-wave PAW DFT code. Each is under its method's name: the screened hybrid HSE06; DD-r²SCAN, which is r²SCAN with a share of 1/ε∞ = 0.184 of unscreened exact exchange; the middle-range hybrid HISS; or plain r²SCAN, whose gap is too narrow. The cell has 156 sites, on r²SCAN's lattice, with one mean-value k-point and smooth cutoffs centred on 480 eV (HSE06 and HISS) and 510 eV (DD-r²SCAN and r²SCAN). Each charge's start came from a search of many sites, shapes and spins in r²SCAN and HSE06, on an earlier build. HSE06 relaxed those starts. To find two states that a downhill path joins, one charge's structure is then given the other charge and relaxed. Each method relaxed both states at those spins, and followed each along the line through the minima, with closed shells kept unpolarised. Lower electronic states were searched for at both minima's structures, and not at the other points. The points take a looser SCF tolerance than the default, which moved a test's energy by under 0.2 meV. Where the carrier leaves its orbital on the defect, the difference of the two curves is extended as a straight line. Levels have Kumagai and Oba's correction (Phys. Rev. B 89, 195205), and count from that method's own band edges. The ions beyond the cell are added, as a second vibration that a point charge displaces, to the relaxation energies, Huang–Rhys factors, light, barriers and cross-sections. Cross-sections follow Alkauskas, Yan and Van de Walle (Phys. Rev. B 90, 075202), on each method's anharmonic curves. All take HSE06's electron–phonon coupling with the bands within 26 meV of the edge, uncorrected for the cell's charge, and a point charge's Sommerfeld factor at HSE06's harmonic mean mass. That analysis is by our own code. There is no spin–orbit coupling, dispersion term, vibrational entropy or narrowing of the gap by vibrations.", "lab_check": {"result": "This kind missed most of the marks that were set before it was compared with measurements. Only its levels passed. The figures are HSE06's, mostly for Si, Ge and GaN, and no gate oxide or silicon nitride was checked.", "levels": "Passed in HSE06 and DD-r²SCAN, and missed in the other two. 55 of 57 were found, and missed by 0.13 eV on average (10% of the gap), and by up to 0.67. DD-r²SCAN's missed by 0.13, HISS's by 0.18 and r²SCAN's by 0.28. Differences within a host missed by 0.14 eV, which is 90% of their mean size, though those over 0.2 eV had the right sign in 93% of pairs. The only three in oxides (Ga₂O₃ and ZnO) were all about 0.4 eV too shallow (34 to 71% of their depth). HSE06's gaps of GaN and AlN are 8% too narrow, and the other hybrids' 5 to 16% too wide. Oxides' gaps may be further off.", "relaxation_energies": "Missed. 20 were too large by 0.17 eV on average (53% of the measured mean), as an offset and not a factor, and the other hybrids' were larger still. In GaN about 0.07 eV of that comes from how the measured ones are defined. Changes within a host were good to 28%, and those over 0.1 eV had the right sign in 96% of pairs. Ten phonon energies were 37% too low, largely as they leave out the ions beyond the cell.", "light": "Missed. All 16 energies were too low, by 0.45 eV on average (17%; DD-r²SCAN's missed by 12% and HISS's by 11%) and by up to 1.3 in ZnO, though changes over 0.2 eV within a host all had the right sign. Ten widths in GaN were within 11% on average, but their order was unreliable.", "cross_sections": "Missed badly. 30 of 44 got a value. The 16 that release under three times their relaxation energy were off by a median factor of 10, and by up to 10⁵. The other 14 were off by a median factor of about 6,000, and by up to 10¹⁰ or more, nearly all too low, as were all 7 at attractive centres.", "barriers": "Missed. The cross-sections' own had a value for only 11, which missed by 0.02 eV on average, or as much as their size. Of the 16 classical barriers on the curves, 8 were under 0.1 eV, and the rest were 0.12 to 2.3 eV. So a high barrier or a small cross-section here doesn't show that the real capture is slow."}, "known_error": "A random sample, of 69 levels of 25 defects, was repeated in HSE06 in a cell about twice as large, at one k-point. In gaps over 2 eV the levels moved by 0.3% of the gap on average, the relaxation energies by 1.5% of their mean and the barriers by 5% of theirs. In narrower gaps those were 1.3%, 7% and 27%, the last mostly in a few cases. Cross-sections typically moved under twofold, but at worst by over 10⁵ (in Ge). By the later, fuller set of those repeats, about one in nine distances between the minima, and one in seven Huang–Rhys factors, moved by 10% or more. Searching 26 crossings in all coordinates changed their barriers by about 20% of their mean, and lowered 5 by over 0.1 eV. In a small cell, VASP's HSE06 repeated 172 sums of the two relaxation energies to 0.3% of their mean in the wider gaps, and to 0.5% in the narrower. In one more it ended in another electronic state, and was 55% higher. A barrier that rests on an extended curve is rough. Searching 61 defects again, with three times the random moves, found a lower state at 7 of their 183 stable charges (4%).", "definitions": "Q is the mass-weighted distance along the straight line from the higher charge's minimum (x = 0) to the lower's (x = 1). A charge's relaxation energy is its energy at the other's structure above its own minimum. Its phonon energy is from the cell's curvature along Q about that minimum, and its Huang–Rhys factor counts the phonons in its relaxation. A barrier on the curves is the least classical energy at which the two states meet, with the carrier at its band's edge. Tunnelling or a crossing off the line can make a real activation energy far lower, and a repulsive centre's field adds to it. Marcus's is (released − λ)²/4λ, for the mean relaxation energy λ, where the two are within twofold. A capture is inverted if it releases more than the final charge's relaxation energy. Light's energies are vertical ones, between the level and that band's edge. They're given where they lie in the gap and both charges keep the carrier on the defect, and don't show that it glows. A width is at half height, for a Gaussian. It takes one vibration along the line for all those in the cell, and so is narrower than they would give wherever soft and stiff ones both take part. A cross-section is for direct capture by many phonons alone, into one final structure, and is the coefficient over √(3kT/m), with the density-of-states mass. It leaves out capture through excited or hydrogen-like states, other vibrations, Auger capture and light, so a real one can be far larger. The carrier is taken to be in its band, though many oxides trap holes by themselves. A host's atom between the sites, with an empty site beside it, has sometimes just swung aside by about 1 Å, with its bonds whole. A small v is a vacancy.", "notes_with_values_in_HSE06_unless_they_name_another_method": ["Some of these results are doubtful; see the notes after them."], "band_gap_eV": {"HSE06": 3.21, "DD-r²SCAN": 3.69, "HISS": 4.06, "r²SCAN": 2.36}, "level_above_valence_band_eV": {"HSE06": 0.04, "DD-r²SCAN": 0.2, "HISS": 0.02, "r²SCAN": 0.07}, "distance_between_the_minima_u½Å": {"HSE06": 1.03, "DD-r²SCAN": 0.95, "HISS": 1.09, "r²SCAN": 1.02}, "longest_move_of_an_atom_Å": {"HSE06": 0.08, "DD-r²SCAN": 0.07, "HISS": 0.07, "r²SCAN": 0.08}, "part_of_each_relaxation_energy_from_ions_beyond_the_cell_eV": 0.14, "states": [{"charge": 1, "net_spin_μB": 4, "structure_in_HSE06": "One Fe lies on a 4-fold site of Ga, with 4 N at 1.88 to 1.94 Å. One In lies on a 4-fold site of Ga, with 4 N at 2.09 to 2.16 Å. Those two atoms are 3.20 Å apart.", "relaxation_is_a_rough_one_from_an_extended_curve_in": "HSE06, DD-r²SCAN, HISS and r²SCAN", "relaxation_energy_eV": {"HSE06": 0.34, "DD-r²SCAN": 0.3, "HISS": 0.4, "r²SCAN": 0.29}, "phonon_energy_meV": {"HSE06": 39, "DD-r²SCAN": 38, "HISS": 42, "r²SCAN": 38}, "Huang_Rhys_factor": {"HSE06": 6.5, "DD-r²SCAN": 5.8, "HISS": 7.6, "r²SCAN": 5.6}}, {"charge": 0, "net_spin_μB": 5, "structure_in_HSE06": "One Fe lies on a 4-fold site of Ga, with 4 N at 1.95 to 1.98 Å. One In lies on a 4-fold site of Ga, with 4 N at 2.10 to 2.11 Å. Those two atoms are 3.21 Å apart.", "relaxation_energy_eV": {"HSE06": 0.44, "DD-r²SCAN": 0.4, "HISS": 0.48, "r²SCAN": 0.42}, "phonon_energy_meV": {"HSE06": 48, "DD-r²SCAN": 49, "HISS": 49, "r²SCAN": 46}, "Huang_Rhys_factor": {"HSE06": 7.8, "DD-r²SCAN": 6.9, "HISS": 8.5, "r²SCAN": 7.4}}], "electron_capture": {"reaction": "Fe_Ga–In_Ga(+1) + e⁻ → Fe_Ga–In_Ga(0)", "centre": "attractive", "energy_released_eV": {"HSE06": 3.17, "DD-r²SCAN": 3.49, "HISS": 4.04, "r²SCAN": 2.3}, "barrier_on_the_curves_eV": {"DD-r²SCAN": "over 2.5", "HISS": "over 2.5"}, "Marcus's_barrier_eV": {"HSE06": "over 2.5", "DD-r²SCAN": "over 2.5", "HISS": "over 2.5", "r²SCAN": "over 2.5"}, "emitted_light_eV": {"HSE06": 2.73, "DD-r²SCAN": 3.09, "HISS": 3.56, "r²SCAN": 1.88}, "its_width_at_0_K_eV": {"HSE06": 0.42, "DD-r²SCAN": 0.4, "HISS": 0.42, "r²SCAN": 0.4}, "doubts_on_the_cross_section": "In HSE06 the capture releases over three times its relaxation energy, where one vibration gives far too little, and other routes usually take over. An attractive centre often captures much faster through its hydrogen-like states.", "direct_multiphonon_cross_section_at_300_K_cm²": {"HSE06": "under 1e-24", "DD-r²SCAN": "under 1e-24", "HISS": "under 1e-24", "r²SCAN": "under 1e-24"}, "in_HSE06": {"coupling_eV_per_u½Å": 0.0097, "coupling_taken_at": "Fe_Ga–In_Ga(+1)", "Sommerfeld_factor_at_300_K": 7.4}}, "hole_capture": {"reaction": "Fe_Ga–In_Ga(0) + h⁺ → Fe_Ga–In_Ga(+1)", "centre": "neutral", "energy_released_eV": {"HSE06": 0.04, "DD-r²SCAN": 0.2, "HISS": 0.02, "r²SCAN": 0.07}, "barrier_rests_on_an_extended_curve_in": "HSE06, DD-r²SCAN and HISS", "barrier_on_the_curves_eV": {"HSE06": 0.07, "DD-r²SCAN": 0.01, "r²SCAN": 0.05}, "Marcus's_barrier_eV": {"HSE06": 0.08, "DD-r²SCAN": 0.02, "HISS": 0.1, "r²SCAN": 0.06}, "absorbed_light_that_frees_the_carrier_eV": {"HSE06": 0.49, "DD-r²SCAN": 0.6, "HISS": 0.5, "r²SCAN": 0.48}, "direct_multiphonon_cross_section_at_300_K_cm²": {"HSE06": 1.9e-15, "DD-r²SCAN": 1.8e-14, "HISS": 5.4e-16, "r²SCAN": 4.7e-15}, "its_range_among_the_hybrids_in_decades": 1.5, "in_HSE06": {"coupling_eV_per_u½Å": 0.079, "coupling_taken_at": "Fe_Ga–In_Ga(+1)", "Sommerfeld_factor_at_300_K": 1.0, "coefficient_at_300_K_cm³_per_s": 1.9e-08, "cross_section_cm²": {"150 K": 1.8e-15, "450 K": 2.1e-15}, "its_activation_energy_near_300_K_eV": 0.01}}, "agreement_between_methods": {"the_level_lies": {"in the gap's lower half": "HSE06, DD-r²SCAN, HISS and r²SCAN"}, "the_lower_barrier_on_the_curves_is": {"the hole's": "HSE06, DD-r²SCAN, HISS and r²SCAN"}, "the_electron's_capture_is": {"inverted": "HSE06, DD-r²SCAN, HISS and r²SCAN"}, "the_hole's_capture_is": {"not inverted": "HSE06, DD-r²SCAN, HISS and r²SCAN"}, "range_of_λ_among_the_hybrids_as_percent_of_its_mean": 22}, "atoms_in_HSE06": {"orbital_that_takes_the_carrier": "By Löwdin's projections at x = 0.5 and one k-point, which can make like atoms differ, it has 18% on N2 (mostly p), 17% on N1 (mostly p), 12% on Fe1 (mostly d), 6% on N4 (mostly p) and 6% on N3 (mostly p), and 9% on the half of the atoms that is furthest from the defect.", "bonds_and_near_distances_that_change_most_Å_from_+1_to_0": ["N1–Fe1 1.881 → 1.947", "Ga1–N2 2.011 → 1.948", "N1–In1 2.165 → 2.105", "N2–Fe1 1.901 → 1.960", "N2–Ga2 1.987 → 1.943", "N1–Ga3 1.969 → 1.927"], "columns": "atom | place at x = 0, in Å from the defect's middle | move to x = 1, in Å | moments at x = 0 and 1, in μB | Bader charges likewise", "nearest_atoms": ["Fe1 | -0.81 0.47 -1.30 | 0.00 0.00 0.00 | 3.64 4.04 | 1.61 1.61", "In1 | 0.81 -0.47 1.30 | 0.00 0.00 0.01 | 0.01 0.02 | 1.59 1.59", "N1 | -0.96 0.55 0.57 | 0.05 -0.01 0.07 | 0.00 0.17 | -1.50 -1.64", "N2 | -2.35 -0.48 -1.87 | -0.05 0.00 -0.05 | 0.02 0.15 | -1.55 -1.67", "N3 | -0.76 2.29 -1.89 | -0.02 0.03 -0.03 | 0.12 0.16 | -1.61 -1.67", "N4 | 0.79 -0.46 -1.90 | 0.05 -0.02 0.01 | 0.12 0.15 | -1.62 -1.68", "N5 | 0.81 -2.45 0.63 | 0.01 -0.01 0.01 | 0.00 0.00 | -1.66 -1.67", "N6 | 2.52 0.53 0.63 | 0.01 0.00 0.01 | -0.01 0.00 | -1.66 -1.67", "N7 | 0.80 -0.46 3.40 | 0.01 -0.01 0.02 | -0.01 0.01 | -1.65 -1.67", "Ga1 | -2.36 -0.47 -3.88 | -0.02 0.00 0.01 | 0.01 0.02 | 1.69 1.69", "Ga2 | -3.99 0.47 -1.25 | 0.01 -0.01 -0.02 | 0.01 0.02 | 1.69 1.69", "Ga3 | -0.81 2.36 1.32 | 0.01 -0.03 0.01 | 0.01 0.02 | 1.69 1.69"]}, "curves_in_HSE06": {"columns": "x | Q in u½Å | the cell's energy in eV above its own minimum, of Fe_Ga–In_Ga(+1) | of Fe_Ga–In_Ga(0). Brackets mark a point that the curve leaves out, as one charge's electrons are changing their state there or before it, and a dash one that wasn't obtained.", "points": ["-3.23 | -3.34 | 2.611 | 5.446", "-2.42 | -2.50 | 1.411 | 3.559", "-1.64 | -1.69 | 0.618 | 2.112", "-0.89 | -0.92 | 0.173 | 1.081", "0.00 | 0.00 | 0.000 | 0.301", "0.25 | 0.26 | 0.011 | 0.169", "0.50 | 0.52 | 0.042 | 0.075", "0.75 | 0.77 | (0.084) | 0.019", "1.00 | 1.03 | (0.131) | 0.000", "1.68 | 1.74 | (0.336) | 0.140", "2.42 | 2.49 | – | 0.600", "3.16 | 3.27 | – | 1.400", "3.95 | 4.08 | – | 2.601"]}, "host_crystal": {"primitive_cell_Å": ["3.1839 0.0000 0.0000", "-1.5920 2.7574 0.0000", "0.0000 0.0000 5.1846"], "supercell_matrix": [[3, -1, 1], [-2, -3, 2], [1, -2, -2]], "nearest_image_Å": 12.6, "means_over_directions_in_r²SCAN": {"optical_permittivity": 5.43, "static_permittivity": 9.95, "mean_longitudinal_optical_phonon_meV": 91}, "masses_of_one_band_and_valley_in_HSE06": {"electron": {"density_of_states": 0.2, "harmonic_mean": 0.2}, "hole": {"density_of_states": 1.4, "harmonic_mean": 0.51}}}, "notes_on_the_results": {"notes_with_values_in_HSE06_unless_they_name_another_method": ["In HISS the carrier changes its orbital on the defect between the minima. The curves keep to one orbital, so barriers beyond that change are less sure."]}, "run_times": ["HSE06 relaxation and search for lower electronic states in our DFT code, 3 runs (156 atoms): 28 to 57 s each on one H100.", "HSE06 in our DFT code: both charges' relaxations, the points of both curves, and the searches for lower electronic states (156 atoms): 275 s on one H100.", "HSE06 relaxation of the perfect supercell, and band edges in the primitive cell, in our DFT code (156 atoms): 19 s on one H200.", "HSE06 electron–phonon couplings with the band edges in our DFT code (156 atoms): 167 s on one H100.", "DD-r²SCAN in our DFT code: both charges' relaxations, the points of both curves, and the searches for lower electronic states (156 atoms): 288 s on one H100.", "DD-r²SCAN relaxation of the perfect supercell, and band edges in the primitive cell, in our DFT code (156 atoms): 17 s on one H200.", "HISS in our DFT code: both charges' relaxations, the points of both curves, and the searches for lower electronic states (156 atoms): 321 s on one H100.", "HISS relaxation of the perfect supercell, and band edges in the primitive cell, in our DFT code (156 atoms): 28 s on one H200.", "r²SCAN in our DFT code: both charges' relaxations, the points of both curves, and the searches for lower electronic states (156 atoms): 1,110 s on 32 vCPUs (Intel Xeon 6975P-C).", "r²SCAN relaxation of the perfect supercell, and band edges in the primitive cell, in our DFT code (156 atoms): 12 s on one H200."]}